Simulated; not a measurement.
{"formula": "BaZrN2", "space_group": "P4/nmm", "property": "quasiparticle band gap", "method": {"name": "G₀W₀ from r²SCAN, without phonons or spin–orbit coupling, but for the values that name the coupling", "program": "dft", "known_error": "In our tests on nine chalcogenides, nitrides and silicides of early transition metals, G₀W₀ from r²SCAN missed the measured gap by 0.15 eV on average, and was usually too wide."}, "notes": ["For the gap with spin–orbit coupling, each band edge is moved as the coupling moves it in r²SCAN.", "The DFT code gives the quasiparticle levels, and our own scripts extrapolate them in plane waves and k-points and interpolate them onto a denser mesh of k-points."], "caution": "The crystal's structure or ground state is in some doubt; see the notes after the results.", "structure": {"origin_choice": 2, "cell": {"a": 4.17, "c": 8.404}, "sites": [["Ba", "2c", 0.25, 0.25, 0.3481], ["Zr", "2c", 0.25, 0.25, 0.9124], ["N", "2a", 0.75, 0.25, 0], ["N", "2c", 0.25, 0.25, 0.6755]], "relaxed_in": "r²SCAN", "starting_structure": "a calculated one from the Materials Project"}, "values": {"band_gap_eV": 2.21, "gap_type": "direct, or nearly so", "valence_top_at": "Z", "conduction_bottom_at": "Z", "least_direct_gap_eV": 2.21, "numerical_error_eV": 0.06, "quasiparticle_weight_at_valence_top": 0.75, "quasiparticle_weight_at_conduction_bottom": 0.79, "gap_between_the_same_states_in_r²SCAN_eV": 1.47, "gap_between_the_same_states_with_bare_exchange_eV": 9.0, "band_gap_with_spin_orbit_eV": 2.15, "least_direct_gap_with_spin_orbit_eV": 2.15}, "measured": ["Measured: band gap 1.97 eV (polycrystal, optical absorption edge).", "Measured: smallest direct gap 1.99 eV (298 K, diffuse reflectance)."], "ground_state": {"method": "r²SCAN", "program": "dft", "energy_above_hull_meV_per_atom": 0, "band_gap_eV": 1.47, "magnetic_order": "none"}, "notes_on_the_results": {"notes": ["Other k-points, in another valley or along a flat band, lie so near an edge in energy that whether the gap is direct is too close to tell. Taken at face value, the conduction band is about as high at Γ as at Z.", "On 128 k-points, with the screening and the empty bands cut off at 100 eV, G₀W₀'s gap is an unconverged 1.95 eV. Extrapolating the mesh, from 64 and 128 points, changes that by 0.00 eV. Extrapolating the basis, by runs with harder PAW files and cutoffs of up to 260 eV on a coarser mesh, and by a remainder that is fitted to higher cutoffs in small cells, changes it by +0.25 eV. The numerical error is about ±0.06 eV, mostly from the basis.", "The remaining notes are on the crystal's structure and ground state.", "Learned potentials relaxed some other structures of this formula and put them higher, and DFT didn't calculate them, so one may still be lower."]}, "run_times": {"this_property": ["G₀W₀@r²SCAN quasiparticle energies with their ground state, 5 runs (8 atoms): from 11 s (4 k-points, 364 bands, 100 eV screening cutoff) to 47 s (4 k-points, 1,423 bands, 260 eV screening cutoff) on 4 vCPUs (AMD EPYC), summing to 2.3 min.", "G₀W₀@r²SCAN quasiparticle energies with their ground state (8 atoms, 128 k-points, 364 bands, 100 eV screening cutoff): 23 s on 16 vCPUs (AMD EPYC).", "r²SCAN single point with band energies (8 atoms, 64 k-points, bands at 15 k-points): 8 s on 4 vCPUs (AMD EPYC).", "r²SCAN+SOC single point with band energies (8 atoms, 64 k-points, with a search for the band edges over many further k-points): 8 s on 16 vCPUs (AMD EPYC).", "Together these used 18 vCPU-minutes."]}}